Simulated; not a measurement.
{"material": "amorphous SiO₂/largely crystalline HfO₂ with an oxide layer of 50% Dy and 50% Nb", "family": "dipole layers between amorphous silica and largely crystalline hafnia", "design": {"dopant": "Dy", "codopant": "Nb", "share": 50}, "added_cations_1e14_per_cm2": {"Dy": 3.63, "Nb": 3.63}, "method": "Learned potentials made this structure. NEP89 quenched the two films, and PET-MAD relaxed them, and then, with every mass set to 25 u, melted the middle of the stack at 5000 K, held it at 3200 K for 4.5 ps, cooled it to 1400 K in 9 ps and then to 100 K, and relaxed it. r²SCAN in our DFT code at 500 eV (PAW, Γ point, dipole correction) then relaxed it for up to 12 steps, towards 0.12 eV/Å. Atoms tagged 0 stayed where the potentials put them, and those tagged 2 moved as one body. The undoped stacks' and crystalline oxides' values were calculated beforehand in our DFT code, with the same PAW files. A threshold shift is the vacuum step of a blank, which is the same stack with a layer of HfO₂, less this stack's. The learned potential is poor for open 4f shells, so it melted Y in place of Dy, and only the DFT relaxation tells the two apart. There Dy is trivalent, with its 4f electrons held in the core, so their levels are left out of the gap.", "check_against_measurements": "This method missed its check: for six elements, differences between mean shifts were 0.32 V off, where 0.25 was allowed and predicting no change gives 0.44. That supports a large change's direction, and not its size. The other quantities are unchecked. Measured with Dy alone, in other stacks: about −0.25 V from a 1 nm cap, of which an unknown share reached the interface (Van Elshocht et al., Journal of Vacuum Science and Technology B 27, 209, 2009). No measured shift was compared for Nb.", "limits": "There is no silicon channel, gate metal or fixed charge, and the layer was put at the interface by hand. The potentials have no explicit long-range electrostatics. PET-MAD's energies favour large dipoles more than r²SCAN's do, so it probably exaggerates differences between layers. The slab's free faces can set its gap. The melt's height is fixed by an assumed volume for each oxide, which the added thickness mostly repeats.", "note": "This is one small glass. Its step scatters from glass to glass by 0.6 to 1.2 V, depending on the layer, so only the mean of many is a prediction. A state's shares are as our DFT code divides it among the atoms, and another division would give other shares.", "caution": "Some of these results are doubtful; see the notes after them.", "zero_of_the_shifts": "The blank only adds HfO₂ to HfO₂, which should shift nothing, yet its vacuum step lies 0.26 ± 0.05 V from that of the stack with no layer, for an unknown cause. So the zero of these shifts is unsure by about that much, and those from the blank were mostly more negative than the measured ones.", "threshold_shift_of_all_cells_V": {"mean": -0.308, "standard_error": 0.074, "cells": 126, "mean_from_the_stack_with_no_layer": -0.041}, "r2SCAN": {"vacuum_step_hafnia_less_silica_eV": -1.897, "slab_gap_eV": 3.417, "highest_filled_state_shares": {"Si": 0.0, "O": 0.95, "Hf": 0.04, "Nb": 0.0, "Dy": 0.0}, "lowest_empty_state_shares": {"Si": 0.0, "O": 0.3, "Hf": 0.04, "Nb": 0.64, "Dy": 0.01}, "threshold_shift_V": 0.203, "largest_force_left_eV_per_angstrom": 0.11, "dopants": {"Dy": {"effective_coordination_number": 5.75, "oxygen_bond_angstrom": 2.282, "share_of_its_oxygens_on_Si": 0.33, "share_of_its_oxygens_on_Hf": 0.67}, "Nb": {"effective_coordination_number": 4.78, "oxygen_bond_angstrom": 1.928, "share_of_its_oxygens_on_Si": 0.21, "share_of_its_oxygens_on_Hf": 0.58}}, "Si_O_Si_bridges": 40, "oxygens_on_one_Si": 16, "O_O_bonds": 0}, "structure_from_the_learned_potentials": {"cell_angstrom": [10.5, 10.5, 30.0], "elements": "Si O O O O O Si O O O O O Si Si O Si O O O Si O O O Si O Si Si Si O O Si Si O Si Si Si O O O Si Si O Si O O Si O O O O O Si O Si O O O O Si O Si O Si O O O O O O O O O O O O O O O Hf Hf O O O O O Hf Hf Hf Hf O O O O O O O Hf O Hf Hf O Hf O Hf Hf O O O O O Hf O O O O O O Hf O O O Hf O O Hf Hf O Hf O O Hf O Hf Hf O Hf O O O O O O Hf Hf O Nb O Nb O Dy Nb O O Dy Dy O O O O O Dy O O O O O O Nb", "tags": "110111110011111110000100100001110110001000001000001010101010001011100111111222121221212111212211212222212221112112122112121111122212212211122211111111111111111111111111", "positions_angstrom": [[10.362, 2.372, 11.786], [4.047, 5.82, 12.564], [5.498, 1.942, 8.008], [7.58, 0.505, 17.026], [7.396, 9.671, 11.65], [3.383, 7.372, 10.57], [2.298, 6.578, 9.667], [3.021, 5.98, 15.98], [8.62, 5.064, 6.908], [3.021, 6.167, 8.214], [2.882, 8.09, 13.251], [0.046, 3.953, 11.953], [3.82, 7.374, 12.122], [6.465, 8.452, 11.17], [7.698, 4.693, 12.029], [0.559, 5.495, 11.917], [9.742, 6.342, 11.518], [2.45, 4.68, 6.005], [6.457, 4.384, 8.237], [3.416, 8.642, 6.469], [3.221, 0.674, 7.648], [8.239, 5.756, 9.476], [1.993, 8.897, 7.265], [6.089, 3.212, 7.186], [7.442, 2.191, 14.293], [8.752, 9.887, 7.53], [2.376, 6.126, 6.7], [6.188, 8.374, 8.02], [5.011, 3.895, 6.182], [3.835, 0.773, 12.748], [3.926, 4.274, 12.978], [4.533, 1.673, 11.634], [9.232, 0.253, 6.231], [8.236, 5.89, 11.097], [9.763, 3.992, 15.862], [0.744, 7.982, 7.792], [3.233, 3.182, 8.001], [9.786, 8.64, 7.703], [1.064, 7.576, 9.317], [7.53, 5.58, 8.024], [8.826, 3.444, 6.809], [0.48, 1.343, 7.848], [0.002, 1.269, 6.289], [3.533, 9.895, 5.439], [1.664, 5.473, 10.68], [3.462, 3.5, 6.401], [7.404, 2.807, 6.338], [4.726, 8.61, 7.402], [8.807, 0.345, 8.85], [3.287, 2.171, 5.495], [5.935, 3.001, 16.404], [3.953, 1.818, 8.55], [0.988, 1.737, 12.771], [2.821, 0.724, 6.042], [4.196, 3.294, 11.752], [9.991, 2.781, 5.882], [6.15, 1.503, 11.883], [9.069, 2.975, 8.351], [9.51, 9.379, 15.319], [6.768, 6.92, 7.602], [9.789, 1.638, 8.908], [0.836, 6.633, 6.862], [1.408, 2.555, 14.089], [7.237, 9.408, 7.356], [4.006, 1.407, 10.099], [0.068, 1.88, 10.28], [1.171, 6.026, 13.317], [3.229, 7.18, 5.788], [1.272, 0.677, 5.528], [7.233, 7.102, 11.473], [5.109, 8.396, 12.109], [6.093, 8.59, 9.614], [0.433, 5.462, 19.636], [8.792, 5.396, 20.986], [8.784, 7.274, 18.563], [10.042, 5.355, 24.512], [1.985, 5.361, 24.551], [7.553, 3.613, 22.743], [2.321, 1.996, 18.816], [0.837, 0.106, 24.132], [8.964, 10.255, 18.829], [10.079, 3.605, 22.555], [1.986, 8.855, 24.551], [0.78, 8.573, 20.057], [4.787, 5.367, 24.493], [9.705, 1.187, 17.628], [3.417, 8.86, 23.017], [9.72, 3.746, 20.14], [1.88, 7.226, 14.857], [2.604, 3.788, 19.638], [4.788, 1.866, 24.495], [5.228, 7.544, 14.752], [10.079, 7.107, 22.555], [4.828, 7.112, 22.534], [8.664, 5.168, 15.438], [8.227, 3.814, 18.861], [8.67, 5.363, 23.039], [4.629, 0.963, 15.746], [8.67, 1.863, 23.039], [0.837, 7.108, 24.134], [7.555, 7.115, 22.744], [6.078, 0.115, 24.127], [4.787, 8.864, 24.491], [10.124, 10.295, 20.451], [0.839, 3.607, 24.134], [2.299, 0.107, 22.733], [4.827, 3.61, 22.538], [9.383, 1.803, 20.794], [5.716, 8.573, 17.262], [3.59, 5.582, 21.008], [6.08, 3.614, 24.126], [8.915, 1.79, 12.183], [5.83, 5.67, 16.91], [7.227, 5.365, 24.556], [3.526, 1.785, 20.853], [2.302, 3.61, 22.736], [10.042, 8.863, 24.511], [7.32, 8.999, 18.419], [2.938, 3.189, 17.262], [1.989, 1.856, 24.551], [6.3, 7.726, 19.788], [6.08, 7.115, 24.123], [5.563, 5.217, 19.616], [0.184, 4.976, 16.761], [3.845, 2.8, 15.595], [9.604, 6.858, 16.776], [8.925, 10.107, 14.012], [3.418, 1.86, 23.019], [7.23, 1.866, 24.561], [7.551, 0.116, 22.745], [4.384, 3.742, 20.488], [7.227, 8.866, 24.557], [3.418, 5.362, 23.019], [4.671, 0.118, 20.292], [2.299, 7.11, 22.732], [8.669, 8.866, 23.038], [8.833, 8.817, 20.954], [0.364, 2.757, 18.593], [3.013, 8.634, 15.948], [4.826, 0.113, 22.538], [10.047, 1.857, 24.508], [10.078, 0.103, 22.552], [9.874, 7.042, 20.352], [6.437, 4.091, 18.155], [2.182, 1.673, 15.166], [6.563, 1.265, 15.728], [2.617, 3.704, 13.833], [4.768, 7.155, 16.423], [6.362, 10.422, 14.278], [1.984, 5.29, 18.041], [4.683, 7.041, 20.227], [0.919, 0.412, 18.827], [4.983, 4.003, 14.192], [2.137, 8.98, 18.258], [7.157, 4.332, 14.0], [3.58, 7.105, 18.623], [8.47, 8.558, 16.335], [10.466, 8.031, 15.03], [6.383, 10.346, 19.546], [9.018, 2.732, 16.507], [4.222, 9.732, 14.244], [5.395, 2.699, 19.133], [10.344, 10.464, 16.219], [0.921, 7.333, 17.347], [3.84, 8.82, 20.766], [3.49, 0.274, 18.667], [0.139, 3.387, 14.641], [7.6, 0.616, 12.842]]}, "structure_after_r2SCAN": {"cell_angstrom": [10.5, 10.5, 30.0], "elements": "Si O O O O O Si O O O O O Si Si O Si O O O Si O O O Si O Si Si Si O O Si Si O Si Si Si O O O Si Si O Si O O Si O O O O O Si O Si O O O O Si O Si O Si O O O O O O O O O O O O O O O Hf Hf O O O O O Hf Hf Hf Hf O O O O O O O Hf O Hf Hf O Hf O Hf Hf O O O O O Hf O O O O O O Hf O O O Hf O O Hf Hf O Hf O O Hf O Hf Hf O Hf O O O O O O Hf Hf O Nb O Nb O Dy Nb O O Dy Dy O O O O O Dy O O O O O O Nb", "tags": "110111110011111110000100100001110110001000001000001010101010001011100111111222121221212111212211212222212221112112122112121111122212212211122211111111111111111111111111", "positions_angstrom": [[10.39, 2.448, 11.709], [4.038, 5.962, 12.488], [5.498, 1.942, 8.008], [7.649, 0.676, 16.858], [7.431, 9.753, 11.558], [3.399, 7.504, 10.494], [2.327, 6.632, 9.651], [3.124, 6.129, 15.81], [8.62, 5.064, 6.908], [3.021, 6.167, 8.214], [2.884, 8.245, 13.152], [0.099, 4.023, 11.864], [3.828, 7.518, 12.046], [6.509, 8.507, 11.148], [7.775, 4.758, 12.031], [0.596, 5.57, 11.887], [9.789, 6.425, 11.466], [2.45, 4.68, 6.005], [6.457, 4.384, 8.237], [3.416, 8.642, 6.469], [3.221, 0.674, 7.648], [8.232, 5.79, 9.474], [1.993, 8.897, 7.265], [6.089, 3.212, 7.186], [7.433, 2.354, 14.116], [8.752, 9.887, 7.53], [2.376, 6.126, 6.7], [6.188, 8.374, 8.02], [5.011, 3.895, 6.182], [3.849, 1.059, 12.812], [3.912, 4.404, 12.833], [4.528, 1.822, 11.58], [9.232, 0.253, 6.231], [8.274, 5.956, 11.088], [9.805, 4.143, 15.723], [0.744, 7.982, 7.792], [3.233, 3.182, 8.001], [9.786, 8.64, 7.703], [1.058, 7.583, 9.316], [7.53, 5.58, 8.024], [8.826, 3.444, 6.809], [0.48, 1.343, 7.848], [0.002, 1.269, 6.289], [3.533, 9.895, 5.439], [1.747, 5.54, 10.7], [3.462, 3.5, 6.401], [7.404, 2.807, 6.338], [4.726, 8.61, 7.402], [8.807, 0.345, 8.85], [3.287, 2.171, 5.495], [5.979, 3.159, 16.208], [3.953, 1.818, 8.55], [0.956, 1.776, 12.732], [2.821, 0.724, 6.042], [4.228, 3.455, 11.589], [9.991, 2.781, 5.882], [6.137, 1.592, 11.742], [9.069, 2.975, 8.351], [9.534, 9.527, 15.125], [6.768, 6.92, 7.602], [9.789, 1.638, 8.908], [0.836, 6.633, 6.862], [1.406, 2.645, 14.003], [7.237, 9.408, 7.356], [3.956, 1.422, 10.1], [0.141, 1.906, 10.23], [1.194, 6.108, 13.291], [3.229, 7.18, 5.788], [1.272, 0.677, 5.528], [7.269, 7.161, 11.505], [5.13, 8.527, 12.05], [6.111, 8.58, 9.603], [0.481, 5.602, 19.401], [8.819, 5.519, 20.729], [8.844, 7.383, 18.321], [10.052, 5.49, 24.246], [1.995, 5.496, 24.286], [7.564, 3.748, 22.478], [2.357, 2.145, 18.562], [0.847, 0.24, 23.866], [9.044, 10.334, 18.577], [10.09, 3.74, 22.289], [1.997, 8.989, 24.286], [0.82, 8.675, 19.804], [4.797, 5.502, 24.227], [9.736, 1.313, 17.412], [3.428, 8.994, 22.751], [9.777, 3.879, 19.892], [1.904, 7.378, 14.783], [2.592, 3.905, 19.437], [4.799, 2.001, 24.229], [5.287, 7.697, 14.591], [10.089, 7.242, 22.29], [4.838, 7.246, 22.269], [8.715, 5.341, 15.321], [8.266, 3.954, 18.64], [8.68, 5.498, 22.774], [4.683, 1.078, 15.65], [8.68, 1.998, 22.773], [0.848, 7.242, 23.868], [7.566, 7.25, 22.478], [6.088, 0.25, 23.861], [4.797, 8.999, 24.225], [10.177, 10.408, 20.196], [0.849, 3.741, 23.868], [2.309, 0.242, 22.468], [4.837, 3.745, 22.273], [9.421, 1.931, 20.517], [5.764, 8.72, 17.095], [3.599, 5.723, 20.744], [6.09, 3.749, 23.861], [8.905, 1.912, 12.011], [5.968, 5.814, 16.678], [7.237, 5.499, 24.29], [3.528, 1.916, 20.602], [2.312, 3.745, 22.471], [10.053, 8.998, 24.245], [7.383, 9.106, 18.238], [3.063, 3.412, 17.077], [1.999, 1.991, 24.285], [6.355, 7.804, 19.6], [6.09, 7.249, 23.858], [5.538, 5.348, 19.339], [0.257, 5.12, 16.584], [3.877, 2.891, 15.403], [9.636, 7.002, 16.524], [8.945, 10.288, 13.847], [3.429, 1.994, 22.754], [7.24, 2.001, 24.296], [7.562, 0.251, 22.479], [4.393, 3.875, 20.24], [7.237, 9.001, 24.291], [3.428, 5.497, 22.753], [4.714, 0.281, 20.021], [2.309, 7.245, 22.466], [8.68, 9.0, 22.772], [8.854, 8.941, 20.686], [0.411, 2.899, 18.324], [3.089, 8.786, 15.811], [4.836, 0.248, 22.272], [10.057, 1.991, 24.242], [10.088, 0.238, 22.286], [9.905, 7.159, 20.107], [6.48, 4.213, 17.951], [2.151, 1.816, 15.145], [6.608, 1.411, 15.566], [2.624, 3.759, 13.668], [4.842, 7.276, 16.256], [6.399, 10.553, 14.153], [2.061, 5.439, 17.839], [4.715, 7.185, 20.005], [0.968, 0.547, 18.628], [4.964, 4.123, 14.043], [2.201, 9.115, 18.042], [7.12, 4.507, 13.982], [3.637, 7.254, 18.377], [8.5, 8.719, 16.149], [10.462, 8.185, 14.802], [6.451, 10.456, 19.352], [9.017, 2.886, 16.325], [4.276, 9.855, 14.145], [5.452, 2.8, 18.944], [10.395, 10.598, 16.016], [1.011, 7.472, 17.01], [3.865, 8.977, 20.482], [3.538, 0.428, 18.408], [0.151, 3.526, 14.498], [7.602, 0.751, 12.687]]}, "notes_on_the_results": {"known_limit": "Where our DFT code holds a lanthanide's 4f shell in the core, it uses pslibrary's PAW files with an added f projector. That projector was set by agreement with VASP, so a repeat in VASP isn't wholly independent. "}, "run_times": ["melt and quench of 2 cells with the learned potential PET-MAD, 64 runs (168 atoms): 1,987 to 5,715 s each on 4 vCPUs (AMD EPYC, Intel Xeon).", "r²SCAN relaxation in our DFT code, 127 runs (168 atoms): 121 to 622 s each on 16 vCPUs (AMD EPYC, Intel Xeon).", "HSE06 single point in our DFT code, 4 runs (168 atoms): 424 to 1,151 s each on 16 vCPUs (AMD EPYC, Intel Xeon)."]}